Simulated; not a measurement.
{"formula": "Pr3Ga3Ge2O10S3", "space_group": "P-62c", "property": "relaxed structure and ground state", "method": {"name": "BEEF-vdW", "program": "VASP 6.6.1", "in_general": "The crystal is relaxed with density functional theory in VASP, a plane-wave PAW code, using BEEF-vdW, a nonlocal van der Waals functional that was trained on molecules, solids and surfaces, with spin. DFT starts from a learned potential's guess (PET-MAD or PET-OMat) where that lies near the starting structure, and from the starting structure too where the guess goes far. A few collinear magnetic orders are tried wherever a moment survives, and the relaxation keeps the starting symmetry unless such an order lowers it. All this is at 0 K, for perfectly ordered crystals, without zero-point energy, spin–orbit coupling or a Hubbard U. VASP gives the energies, forces and stresses, and our own optimiser moves the atoms and the cell, with the stress corrected for the finite cutoff.", "caveats": ["Holding 4f in the core can leave false steps in formation energy against La and Lu, which keep it in the valence. We haven't measured them in BEEF-vdW. A frozen 4f shell overstates the lanthanides' contraction. In our r²SCAN tests against measured cells, insulators' volumes were typically 2% too large with Pr or Nd and 1 to 2% too small with Dy to Tm, against 0.5% too large with Y, La or Lu.", "Pr's filled 4f level can really lie above the anions' bands, and narrow the gap greatly. Pr₂O₃'s measured optical gap is 3.9 eV (quoted by Boust et al., arXiv:2110.00400), while in our test HSE06 gave 5.3 with that shell frozen.", "The starting structure is from Yan et al., Dalton Transactions, 2025, doi:10.1039/d5dt01100k, with one misprinted coordinate corrected.", "Our PAW files hold the 4f electrons of Pr in the core, as those of a trivalent ion, so its 4f moments and levels are left out unless a method treats that shell by name."]}, "notes": ["Pr is calculated as trivalent, with its 4f electrons held in the core, so their moment and levels are left out."], "structure": {"cell": {"a": 10.244, "c": 7.479}, "sites": [["Pr", "6h", 0.0301, 0.3872, 0.25], ["Ga", "6g", 0.8105, 0, 0], ["Ge", "4f", "1/3", "2/3", 0.0068], ["O", "2c", "1/3", "2/3", 0.25], ["O", "6g", 0.1788, 0, 0], ["O", "12i", 0.159, 0.5052, 0.5364], ["S", "6h", 0.0227, 0.6953, 0.25]], "relaxed_in": "BEEF-vdW", "starting_structure": "a measured one, from a paper's table", "before_relaxation": {"space_group": "P-62c", "cell": {"a": 10.092, "c": 7.425}, "sites": [["Pr", "6h", 0.0239, 0.3814, 0.25], ["Ga", "6g", 0.8094, 0, 0], ["Ge", "4f", "1/3", "2/3", 0.0114], ["O", "2c", "1/3", "2/3", 0.25], ["O", "6g", 0.1764, 0, 0], ["O", "12i", 0.16, 0.5033, 0.5342], ["S", "6h", 0.0163, 0.6903, 0.25]]}}, "values": {"volume_Å3_per_atom": 16.18, "density_g_per_cm3": 5.05, "formation_energy_eV_per_atom": -2.13, "band_gap_eV": 3.08, "magnetic_order_without_4f_moments": "none"}, "notes_on_the_results": {"notes": ["Relaxed Pr₃Ga₃Ge₂O₁₀S₃: space group P-62c, 42 atoms in the primitive cell, 16.18 Å³ per atom, 5.05 g/cm³", "Neighbours: Pr has 7 O at 2.38 to 2.99 Å and 2 S at 3.16 and 3.19 Å [1 more S at 3.96 Å]. Ga has 2 O at 1.89 Å (114° apart) and 2 S at 2.28 Å [GaO₂S₂ tetrahedron, angles 104 to 114°]. Ge has 4 O (3 at 1.75 and 1 at 1.82 Å) [GeO₄, with angles of 101 and 117°]. O1 has 2 Ge at 1.82 Å (180° apart) and 3 Pr at 2.99 Å. O2 has 2 Ga at 1.89 Å (126° apart) and 2 Pr at 2.74 Å. O3 has 1 Ge at 1.75 Å and 2 Pr at 2.38 and 2.49 Å. S has 2 Ga at 2.28 Å (110° apart) and 2 Pr at 3.16 and 3.19 Å. The shortest Ga–Ga distance is 3.36 Å, Pr–Ge 3.50 Å, Ge–Ge 3.64 Å, Pr–Ga 3.68 Å and Pr–Pr 3.78 Å.", "Formation energy: −2.130 eV per atom, from double hcp Pr (space group P6_3/mmc), α-Ga (space group Cmce), Ge (space group Fd-3m), O₂ molecules and orthorhombic S₈ (space group Fddd).", "Holding 4f in the core can leave false steps in formation energy against La and Lu, which keep it in the valence. We haven't measured them in BEEF-vdW. A frozen 4f shell overstates the lanthanides' contraction. In our r²SCAN tests against measured cells, insulators' volumes were typically 2% too large with Pr or Nd and 1 to 2% too small with Dy to Tm, against 0.5% too large with Y, La or Lu. Pr's filled 4f level can really lie above the anions' bands, and narrow the gap greatly. Pr₂O₃'s measured optical gap is 3.9 eV (quoted by Boust et al., arXiv:2110.00400), while in our test HSE06 gave 5.3 with that shell frozen.", "Magnetism: no moments survive from a start with parallel spins. Pr's 4f moment is left out, since its 4f electrons are held in the core.", "Band gap (BEEF-vdW): 3.08 eV. Whether it is direct is left open, since the calculated cell is nearly 2 copies of a smaller one, whose bands it folds together."]}, "run_times": {"this_calculation": ["The learned potential PET-OMat, first guess at the structure, which DFT may not use (42 atoms): 14 s on 4 vCPUs (AMD EPYC).", "VASP, BEEF-vdW single point, 2 runs (42 atoms): 3.4 min (12 k-points, spin-polarised, light settings) and 9.4 min (36 k-points) on 32 vCPUs.", "The learned potential PET-OMat, finite-difference Hessian to precondition DFT's relaxation (42 atoms): 12 s on 4 vCPUs (AMD EPYC).", "VASP, BEEF-vdW relaxation (42 atoms, 12 k-points, 3 steps): 9.7 min on 32 vCPUs (Intel Xeon).", "VASP, BEEF-vdW single point with band energies (42 atoms, 3×3×3 k-mesh, bands at 37 k-points): 13 min on 32 vCPUs (AMD EPYC).", "Together these used 19 vCPU-hours."]}}